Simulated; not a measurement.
{"formula": "P3TeO9", "space_group": "Cc", "property": "a calculation that gave no result", "of": {"calculation": "a search for hops in a learned potential", "settings": {"ion": "O", "by": "vacancy"}}, "method": {"name": "a search for hops in a learned potential, for the crystal as relaxed in r²SCAN", "program": "UPET 0.3.1, and the DFT code"}, "notes": ["The remaining notes are on the crystal's structure and ground state.", "r²SCAN can choose the wrong magnetic order, or give one to a crystal that really has none."], "caution": "The crystal's structure or ground state is in some doubt; see the notes after the results.", "structure": {"cell": {"a": 13.209, "b": 7.238, "c": 9.783, "beta": 129.43}, "sites": [["P", "4a", 0, 0.0518, 0], ["P", "4a", 0.0911, 0.378, 0.9348], ["P", "4a", 0.215, 0.1208, 0.843], ["Te", "4a", 0.3636, 0.2386, 0.6698], ["O", "4a", 0.0844, 0.1053, 0.6413], ["O", "4a", 0.1018, 0.2086, 0.0566], ["O", "4a", 0.1516, 0.457, 0.5488], ["O", "4a", 0.1936, 0.3016, 0.9082], ["O", "4a", 0.2224, 0.0478, 0.4373], ["O", "4a", 0.3299, 0.1529, 0.8472], ["O", "4a", 0.3933, 0.384, 0.5025], ["O", "4a", 0.4506, 0.4743, 0.8238], ["O", "4a", 0.4564, 0.1198, 0.2629]], "relaxed_in": "r²SCAN", "starting_structure": "a calculated one from the Alexandria database"}, "ground_state": {"method": "r²SCAN", "program": "dft", "energy_above_hull_meV_per_atom": 69, "magnetic_order": "ferromagnetic", "kind_of_order_is_decided_in_this_method": false}, "notes_on_the_results": {"notes": ["No barrier is given for O by vacancies, since the search in the learned potential failed to reach the saddle of a hop that may decide the barrier. So DFT had no sound path to calculate. The search ran in the learned potential PET-OMat, in a supercell of 78 atoms that repeats every 9.8 Å, with the crystal's lattice held. The vacancy and its saddles were then relaxed again in a cell of 312 atoms (15.1 Å), whose energies are given. The potential has no notion of charge. The vacancy can rest in several forms. The lowest turned up only along one of the paths, and is split, with one O between two empty sites, O3 and O9, that lie 2.59 Å apart (that O has 1 P at 1.59 Å and 1 Te at 2.12 Å). Another, which is 0.03 eV higher, is spread out, with 2 O atoms off their sites in place of 3, whose sites span 6.01 Å. Another, which is 0.33 eV higher, is at O3. Another, which is 0.36 eV higher, is at O9. Another, which is 0.45 eV higher, is at O5. Energies are counted from the vacancy's lowest form. The vacancy's lowest hops are one from O9 to O9, in which 2 atoms move together, by 3.24 and 2.55 Å, with its saddle at 1.43 eV (1.81 in the smaller cell); one from O3 to O8, in which 2 atoms move together, by 2.52 and 2.50 Å, at 1.56 eV (1.29 in the smaller cell); one from O3 to O9, of 4.27 Å along ⟨2 1 −2⟩, at 1.67 eV in the smaller cell; one from O3 to O9, in which 2 atoms move together, by 3.39 and 2.55 Å, at 2.33 eV in the smaller cell; one from O9 to O1, of 3.28 Å along ⟨1 2 −1⟩, at 3.26 eV in the smaller cell. A saddle that is given only for the smaller cell couldn't be followed into the larger. Of 74 candidate hops, 5 were followed to a saddle. As the potential relaxes them, without DFT, the hops that it followed to a saddle cross the crystal along [101] at 1.43 eV, which fails a check and may be far off. That figure doesn't count as a value. Halfway along, and roughly relaxed by the potential in the smaller cell, 3 hops whose saddles weren't reached lie at 0.51 eV, 0.57 eV and 0.74 eV. The search broke down there, so that is no result. One of their bands had its highest image at 1.89 eV when given up, which is no result either. Every barrier, place, length and energy here, but the perfect crystal's, comes from structures that the learned potential relaxed and DFT didn't. Fixed settings of the search for hops, unless a run says otherwise: BFGS relaxes the defect's forms to 0.015 eV/Å or for 150 steps, whichever comes first. Each hop is first relaxed halfway along, in up to 5 of the roomiest ways past the atoms in between. Only hops that may bear on a barrier, and a few more, get a band, by one of those ways. Another way gets one only if its middle lies below that band's top, so a lower way can be missed. A band starts with 5 to 9 images between its ends, and has springs of 1 eV/Å² and the improved tangent. FIRE moves it to 0.3 eV/Å or for 25 steps, and then, with its top image climbing and looser limits for the others, to 0.04 eV/Å or for 80 steps. A band that passes a resting place is split there. A top image that hasn't settled is then moved on its own, by BFGS. A hop is given up if its ends relax to other places, if over 0.12 eV/Å is left on its top image, or if an atom jumps over 2.2 Å between images. In a larger cell BFGS relaxes each form and saddle to 0.01 eV/Å or for 110 steps, with a saddle kept from moving along its unstable mode, or along its band if none is found. It counts as lost there if its fastest atom's distance to one of its 4 nearest neighbours changes by over 0.3 Å. Any band still running 120 minutes into the search is stopped, and so is any relaxation at 180 minutes. Fixed settings of the denser bands in PET-OMat: up to 12 hops that still have no saddle, and may decide the easiest path or the barrier that was asked for, get such bands from two starts, and keep the lower. Those have 7 to 35 images between their ends, whatever number the run has set, and springs of 5 eV/Å². FIRE moves them whole for up to 250 steps, and only then do their top images climb, by BFGS. They are given up 220 minutes into the search, and in this potential the search's other two limits on time are 180 minutes longer than usual. Within one search, any second potential only recalculates the energies, with no atom moved, and its figures aren't given here.", "The remaining notes are on the crystal's structure and ground state.", "The magnetic order is undecided, since the lowest states are too close to rank with confidence.", "Where a spin is spread over several atoms, as here, the gap in r²SCAN was typically about half of HSE06's in our tests."]}, "run_times": {"this_calculation": ["The learned potential PET-OMat, relaxations and nudged elastic bands for a vacancy's hops, then single points of the smaller cell in MACE-MPA-0 (77 atoms, at least 5 paths, minima and saddles relaxed again with 311 atoms): 4.0 h on 16 vCPUs (AMD EPYC)."]}}